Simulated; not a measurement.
{"formula": "K2NaAlAs2", "space_group": "Ibam", "property": "effective masses", "method": {"name": "r²SCAN+rVV10 without spin–orbit coupling or phonons, as the bare bands' conductivity masses, averaged over each edge's carriers at 300 K", "program": "The DFT code and BoltzTraP2 26.3.1", "known_error": "In our tests against HSE06 with spin–orbit coupling, r²SCAN's mean masses were 8% off for the electrons of 12 semiconductors and 13% off for the holes of nine, which were mostly too light."}, "notes": ["A carrier's mass is the harmonic mean over directions.", "The distance to the next band is the least at one k-point, among the states within 0.1 eV of the edge.", "Values are capped at 50 mₑ. A heavier mass is only rough, and the interpolation's noise can make it far too light.", "Coordinates of k are in the reciprocal axes of the conventional cell.", "The remaining notes are on the crystal's structure and ground state.", "The gap in r²SCAN+rVV10 is typically 20 to 30% too narrow, by our tests."], "values": {"electron_mass_mₑ": 0.19, "electron_masses_by_direction_mₑ": {"along c": 0.19, "along a": 0.19, "along b": 0.2}, "electron_density_of_states_mass_mₑ": 0.19, "effective_density_of_conduction_states_at_300_K_per_cm3": 2.1e+18, "conduction_bottom_at": "Γ", "distance_to_the_next_conduction_band_eV": 0.7, "hole_mass_mₑ": 2.0, "hole_masses_by_direction_mₑ": {"along c": 0.91, "along a": 2.5, "along b": "over 50"}, "hole_density_of_states_mass_mₑ": 4.5, "effective_density_of_valence_states_at_300_K_per_cm3": 2.4e+20, "valence_top_at": "near k = (0.5, 0, 0)", "distance_to_the_next_valence_band_eV": 0.23}, "structure": {"cell": {"a": 6.689, "b": 14.841, "c": 6.433}, "sites": [["K", "8j", 0.2356, 0.1752, 0], ["Na", "4a", 0, 0, 0.25], ["Al", "4b", 0.5, 0, 0.25], ["As", "8j", 0.2022, 0.4051, 0]], "relaxed_in": "r²SCAN+rVV10", "starting_structure": "a calculated one from the Materials Project"}, "ground_state": {"method": "r²SCAN+rVV10", "program": "dft", "energy_above_hull_meV_per_atom": 0, "magnetic_order": "none"}, "notes_on_the_results": {"notes": ["Holes, whose edge lies at a point near k = (0.5, 0, 0): 0.91 mₑ along c, 2.45 along a and 140 along b, with a harmonic mean of 1.98. Their density-of-states mass, with all bands and valleys, is 4.46 mₑ. At the edge's own wavevector, the next band lies 0.46 eV lower. Among the states within 0.1 eV of the edge, that vertical distance falls to about 0.23 eV."]}, "run_times": {"this_property": ["r²SCAN+rVV10 single point with band energies, 6 runs (12 atoms, 32 k-points): from 7 s (bands at 40 k-points) to 19 s (bands at 252 k-points) on 16 vCPUs (AMD EPYC), summing to 73 s.", "r²SCAN+rVV10 single point with band energies (12 atoms, 32 k-points, bands at 1 k-point): 8 s on 4 vCPUs (AMD EPYC).", "BoltzTraP2, band interpolation and Boltzmann transport (12 atoms, 4 bands, 590 irreducible k-points): 23 s on 4 vCPUs (AMD EPYC).", "Together these used 22 vCPU-minutes."]}}